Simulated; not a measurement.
{"formula": "Sr2PtI", "space_group": "P2_1/m", "property": "relaxed structure and formation energy", "method": {"name": "r²SCAN+rVV10", "program": "our DFT code"}, "notes": ["A learned potential took the relaxation's first steps, and DFT finished it. No distortion of lower symmetry was looked for, except any that an order of spins or orbitals brings, so the crystal may be unstable against one.", "The values with spin–orbit coupling rest on a further run, with no atom moved. All the others leave it out. In our tests on six compounds, our DFT code and VASP differed by 0.01 eV per atom on average in the coupling's effect on the formation energy.", "The hull is built from a list of measured and predicted phases of these elements, in the same method. Most of those were relaxed by a learned potential and then loosely by DFT, which in a few left the potential's cell as it was.", "In our tests the cohesive energies of 22 transition metals missed by 0.4 eV per atom on average, and a compound carries its elements' errors in proportion.", "The states at the Fermi level are averaged over about 0.1 eV.", "A label such as Sr1 counts that element's sites, in the structure's order.", "The formation energy is relative to fcc Sr (ferromagnetic in r²SCAN+rVV10, unlike the real metal; the moments lower that metal by about 8 meV per Sr atom), fcc Pt and solid I₂."], "caution": "Some of these results are doubtful; see the notes after them.", "structure": {"cell": {"a": 6.301, "b": 4.515, "c": 9.191, "beta": 100.4}, "sites": [["Sr", "2e", 0.1759, 0.25, 0.134], ["Sr", "2e", 0.3075, 0.25, 0.7357], ["Pt", "2e", 0.6489, 0.25, 0.04], ["I", "2e", 0.7668, 0.25, 0.5689]], "relaxed_in": "r²SCAN+rVV10", "before_relaxation": {"source": "a guess, made by putting other elements into another crystal's structure, and relaxing or resizing it with learned potentials", "space_group": "P2_1/m", "cell": {"a": 6.341, "b": 4.498, "c": 9.259, "beta": 99.84}, "sites": [["Sr", "2e", 0.1816, 0.25, 0.1311], ["Sr", "2e", 0.3012, 0.25, 0.7319], ["Pt", "2e", 0.6482, 0.25, 0.0436], ["I", "2e", 0.7661, 0.25, 0.5751]]}}, "values": {"formation_energy_eV_per_atom": -1.219, "energy_above_hull_meV_per_atom": 0, "cohesive_energy_eV_per_atom": 4.09, "band_gap_eV": 0.0, "states_at_fermi_level_per_eV_per_atom": 0.38, "unenhanced_sommerfeld_coefficient_mJ_per_K2_per_mol_of_atoms": 0.9, "density_g_per_cm3": 6.42, "volume_Å3_per_atom": 32.14, "magnetic_order": "none", "formation_energy_with_spin_orbit_eV_per_atom": -1.187, "band_gap_with_spin_orbit_eV": 0.0, "states_at_fermi_level_with_spin_orbit_per_eV_per_atom": 0.4, "dimensions_of_bonding": 3, "is_polar": false, "nearest_neighbours_Å": {"Pt–Pt": 2.94, "Sr–Pt": 3.04, "Sr–I": 3.47}, "neighbours": {"Sr1": "4 Pt (2 at 3.08, 1 at 3.25 and 1 at 3.28 Å), 2 I at 3.51 Å and 5 Sr (2 at 3.76, 1 at 3.90 and 2 at 3.96 Å)", "Sr2": "3 Pt (2 at 3.04 and 1 at 3.21 Å), 4 I (1 at 3.47, 1 at 3.51 and 2 at 3.56 Å) and 3 Sr (1 at 3.90 and 2 at 3.96 Å)", "Pt": "2 Pt at 2.94 Å and 7 Sr at 3.04 to 3.28 Å", "I": "6 Sr (1 at 3.47, 3 at 3.51 and 2 at 3.56 Å)"}, "lowest_mixture_of_other_formulas": [{"formula": "Sr3Pt2", "space_group": "R-3", "share_of_atoms": 0.625, "formation_energy_eV_per_atom": -0.769, "structure_is_from": "the Materials Project"}, {"formula": "SrI2", "space_group": "Pnma", "share_of_atoms": 0.375, "formation_energy_eV_per_atom": -1.944, "structure_is_from": "the Materials Project"}], "energy_above_that_mixture_meV_per_atom": -10}, "notes_on_the_results": {"notes": ["Through its 2 I, Sr1 shares an edge with 1 Sr, and corners with 8 Sr (Sr–I–Sr 69 to 178°). Through its 4 I, Sr2 shares edges with 5 Sr, and corners with 10 Sr (Sr–I–Sr 69 to 178°). That count leaves out Pt.", "Learned potentials relaxed some other structures of this formula and put them higher, and DFT didn't calculate them, so one may still be lower. The nearest is in space group R-3m, and is estimated to lie about 5 meV per atom higher.", "The relaxed crystal is itself among the listed phases, one built by analogy with a form of Sr₂GaI.", "No moments survive from a start with parallel spins."], "on_the_method": {"known_error": "On compounds with a large volume per atom in our tests, it missed measured formation enthalpies by 0.06 eV per atom and volumes by 1.7% on average. Its competing phases and elements may have used any of our builds. Put on one zero, their energies agreed within 0.13 meV per atom in nine of ten, but about one magnetic run in fifty ended in another state."}}, "run_times": {"relaxation_and_ground_state": ["The learned potential PET-MAD, first guess at the structure, which DFT may not use (8 atoms): 10 s on 4 vCPUs (AMD EPYC).", "Our DFT code, r²SCAN+rVV10 single point, 2 runs (8 atoms): 14 s (36 k-points, spin-polarised) and 18 s (140 k-points, light settings) on 4 vCPUs.", "Our DFT code, r²SCAN+rVV10 single point, 2 runs (8 atoms): 10 s (140 k-points, spin-polarised, light settings) and 16 s (336 k-points) on 16 vCPUs (Intel Xeon).", "Our DFT code, r²SCAN+rVV10 relaxation (8 atoms, 144 k-points, 6 steps): 15 s on 16 vCPUs (Intel Xeon).", "Our DFT code, r²SCAN+rVV10 single point with band energies (8 atoms, 196 k-points, bands at 270 k-points): 27 s on 16 vCPUs (Intel Xeon).", "Our DFT code, r²SCAN+rVV10 single point with density of states (8 atoms, 80 k-points, 640-point k-mesh for the density of states): 7 s on 16 vCPUs (Intel Xeon).", "Our DFT code, r²SCAN+rVV10+SOC single point with density of states (8 atoms, 80 k-points, 640-point k-mesh for the density of states): 43 s on 16 vCPUs (Intel Xeon).", "Together these used 34 vCPU-minutes."]}}